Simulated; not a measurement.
{"material": "Be on BeTe(110)", "family": "semiconductors under one contact", "design": {"semiconductor": "BeTe", "face": "(110)", "contact": "Be"}, "name": "Be on BeTe(110)", "semiconductor": "BeTe", "semiconductor_face": "(110)", "contact": "Be", "contact_structure": "hcp", "contact_space_group": "P6_3/mmc", "spin": "none, so any magnetic order is left out", "terminating_element": null, "segregated_element": null, "method": "Periodic cells of alternating semiconductor and contact, each with two interfaces and its own orientation of the contact, which takes the strain. The learned potential PET-MAD chose each cell's endings and arrangement. Our DFT code then relaxed all but the semiconductor's middle in r²SCAN (PAW, 480 eV). A barrier joins r²SCAN's Fermi level to the bulk's HSE06 band edges through the electrostatic potential in that middle, with spin–orbit coupling in the valence edge. It and the interface energy are means of the cell's two interfaces. The interface energy is against the bulk semiconductor and the strained contact, whose strain energy is the learned potential's, at the chemical potentials given, which are in the middle of any range that is left free, and against the pure element for any added atoms. That with no reservoir has each cell at the potentials that favour it least, of those that the two crystals allow. A relaxation has settled once its forces are under 0.12 eV/Å and the next step promises under 0.03 eV, or once they are under 0.35 eV/Å and two steps have gained under 0.03 eV.", "check_against_measurements": {"summary": "The calculated electron barriers were compared with 84 published values, for cleanly laid metals and a few silicides on 16 semiconductors, and their difference between two semiconductors under one contact was 0.42 eV off (root mean square), or 0.38 eV without two partly finished cases. Diamond, SiC, GaN and ZnO were then set aside, as their barriers had been 0.6 to 1.2 eV off in separate checks of changing the contact, and on the other eleven it was 0.30 eV off, against 0.58 eV for predicting none, with barriers that were 0.16 eV too low on average, and nearly 0.4 eV on ZnS, ZnTe and CdTe. The difference between two contacts on one III–V crystal was worse than predicting none, and so was that between two nitrides or other such compounds on Si or Ge. On Ge, counting a later comparison, six of the seven contacts that were calculated under 0.35 eV measure 0.49 to 0.60. The ordered alloys, InAs, GaSb, AlSb, AlP, BP, BAs, BeTe, CdSe, the polar faces of CdS, compound contacts on any of these but Si and Ge, hole barriers, interface energies and the effect of changing the face are unchecked.", "properties": {"electron barrier": {"bar": "missed, with an error in a change of 0.42 eV, against a bar of 0.40 and 1.50 for predicting no change, once two partly finished cases are counted", "least_change_taken_as_resolved": "0.45 eV"}}, "failed": {"a barrier's change between two contacts on one III–V crystal": "an error in a change of 0.22 eV, against a bar of 0.40 and 0.17 for predicting no change", "a barrier's change between two nitrides or other such compounds on Si or Ge": "an error in a change of 0.36 eV, against a bar of 0.40 and 0.26 for predicting no change"}}, "notes": ["every interface is clean and at 0 K; the search lets the outer 3 to 4 Å of each crystal mix, which for a reactive metal can take up most or all of the contact, as that may be only 11 Å thick", "the search is short and can miss the lowest arrangement, and the barriers have no image lowering or band bending", "the k-mesh is shifted to leave out the zone's centre, so states at a band's very edge aren't sampled; a negative barrier means that the Fermi level lies in the band, and its size is rough", "VASP supplied the band edges' small steps from the k-mesh to the true extrema, and the spin–orbit shift"], "electron_barrier_eV": 1.13, "hole_barrier_eV": 1.28, "hse06_band_gap_eV": 2.41, "interface_energy_J_per_m2": 2.0, "interface_energy_with_no_reservoir_J_per_m2": 2.0, "values_are": "means over the cells", "cells_without_a_result": 0, "barrier_standard_error_eV": 0.13, "barrier_standard_error_is": "from these cells' scatter", "chemical_potentials_against_the_elements_eV": {"Be": 0.0, "Te": -0.93}, "cells": [{"contact_face": "(0001)", "contact_strains_percent": [2.1, -0.0], "area_angstrom2": 90.6, "formula": "Be212Te52", "electron_barrier_eV": 1.0, "hole_barrier_eV": 1.41, "interface_energy_J_per_m2": 1.92, "k_mesh": [4, 2, 1], "largest_force_eV_per_angstrom": 0.062, "relaxation_settled": true, "thickest_mixed_layer_angstrom": 0.0, "contact_atoms": 160, "contact_atoms_over_3.6_angstrom_from_the_semiconductors": 120, "structure_from_the_learned_potential": {"lattice_angstrom": [[8.005, 0.0, 0.0], [0.0, 11.32, 0.0], [-0.758, 4.518, 40.719]], "species": ["Be", "Be", "Be", "Be", "Be", "Be", "Be", "Be", "Be", "Be", "Be", "Be", "Be", "Be", "Be", "Be", "Be", "Be", "Be", "Be", "Be", "Be", "Be", "Be", "Be", "Be", "Be", "Be", "Be", "Be", "Be", "Be", "Be", "Be", "Be", "Be", "Be", "Be", "Be", "Be", "Be", "Be", "Be", "Be", "Te", "Te", "Te", "Te", "Te", "Te", "Te", "Te", "Be", "Be", "Be", "Be", "Be", "Be", "Be", "Be", "Te", "Te", "Te", "Te", "Te", "Te", "Te", "Te", "Be", "Be", "Be", "Be", "Te", "Te", "Te", "Te", "Be", "Be", "Be", "Be", "Te", "Te", "Te", "Te", "Be", "Be", "Be", "Be", "Te", "Te", "Te", "Te", "Be", "Be", "Be", "Be", "Te", "Te", "Te", "Te", "Be", "Be", "Be", "Be", "Te", "Te", "Te", "Te", "Be", "Be", "Be", "Be", "Te", "Te", "Te", "Te", "Be", "Be", "Be", "Be", "Te", "Te", "Te", "Te", "Be", "Be", "Be", "Be", "Be", "Be", "Be", "Be", "Te", "Te", "Te", "Te", "Te", "Te", "Te", "Te", "Be", "Be", "Be", "Be", "Be", "Be", "Be", "Be", "Be", "Be", "Be", "Be", "Be", "Be", "Be", "Be", "Be", "Be", "Be", "Be", "Be", "Be", "Be", "Be", "Be", "Be", "Be", "Be", "Be", "Be", "Be", "Be", "Be", "Be", "Be", "Be", "Be", "Be", "Be", "Be", "Be", "Be", "Be", "Be", "Be", "Be", "Be", "Be", "Be", "Be", "Be", "Be", "Be", "Be", "Be", "Be", "Be", "Be", "Be", "Be", "Be", "Be", "Be", "Be", "Be", "Be", "Be", "Be", "Be", "Be", "Be", "Be", "Be", "Be", "Be", "Be", "Be", "Be", "Be", "Be", "Be", "Be", "Be", "Be", "Be", "Be", "Be", "Be", "Be", "Be", "Be", "Be", "Be", "Be", "Be", "Be", "Be", "Be", "Be", "Be", "Be", "Be", "Be", "Be", "Be", "Be", "Be", "Be", "Be", "Be", "Be", "Be", "Be", "Be", "Be", "Be", "Be", "Be", "Be", "Be", "Be", "Be", "Be", "Be"], "cartesian_positions_angstrom": [[5.737, 1.575, -15.946], [1.734, 1.575, -15.946], [5.706, 8.35, -15.94], [1.703, 8.35, -15.94], [3.705, 7.233, -15.909], [7.707, 7.233, -15.909], [5.709, 6.129, -15.894], [1.707, 6.129, -15.894], [1.706, 3.847, -15.884], [5.708, 3.847, -15.884], [3.717, 2.706, -15.877], [7.719, 2.706, -15.877], [7.737, 0.452, -15.87], [3.734, 0.452, -15.87], [5.717, 10.634, -15.862], [7.708, 4.981, -15.862], [1.714, 10.635, -15.862], [3.706, 4.981, -15.862], [3.712, 9.501, -15.854], [7.714, 9.501, -15.854], [1.067, 2.654, -14.155], [5.07, 2.654, -14.155], [6.999, 8.313, -14.14], [2.996, 8.313, -14.14], [6.993, 1.589, -14.104], [2.99, 1.589, -14.104], [1.044, 7.243, -14.109], [5.046, 7.243, -14.109], [1.056, 0.503, -14.093], [5.058, 0.503, -14.093], [7.013, 6.145, -14.077], [3.011, 6.145, -14.077], [5.086, 9.496, -14.072], [1.083, 9.496, -14.073], [7.006, 3.816, -14.061], [3.004, 3.816, -14.061], [5.029, 4.994, -14.052], [1.026, 4.994, -14.052], [7.06, 10.681, -14.034], [3.058, 10.681, -14.034], [6.095, 2.718, -12.124], [2.092, 2.718, -12.124], [1.914, 8.356, -12.125], [5.917, 8.356, -12.125], [7.912, 9.81, -11.818], [3.91, 9.809, -11.818], [4.104, 4.186, -11.809], [0.1, 4.186, -11.809], [2.058, 1.394, -10.045], [6.06, 1.394, -10.045], [1.954, 7.061, -10.034], [5.954, 7.059, -10.034], [4.052, 11.37, -9.91], [0.05, 11.37, -9.91], [7.961, 5.721, -9.9], [3.958, 5.719, -9.898], [2.002, 2.813, -8.012], [6.005, 2.812, -8.013], [6.007, 8.478, -8.009], [2.005, 8.479, -8.008], [8.0, 4.227, -7.997], [4.014, 9.89, -7.996], [3.998, 4.225, -7.994], [0.01, 9.89, -7.996], [6.004, 7.075, -6.004], [6.004, 1.415, -6.004], [2.001, 7.075, -6.004], [2.001, 1.415, -6.004], [0.0, 0.0, -6.004], [0.0, 5.66, -6.004], [4.002, 0.0, -6.004], [4.002, 5.66, -6.004], [0.0, 9.905, -4.002], [0.0, 4.245, -4.002], [4.002, 9.905, -4.002], [4.002, 4.245, -4.002], [2.001, 2.83, -4.002], [2.001, 8.49, -4.002], [6.004, 2.83, -4.002], [6.004, 8.49, -4.002], [2.001, 1.415, -2.001], [2.001, 7.075, -2.001], [6.004, 1.415, -2.001], [6.004, 7.075, -2.001], [4.002, 5.66, -2.001], [4.002, 0.0, -2.001], [0.0, 5.66, -2.001], [0.0, 0.0, -2.001], [4.002, 4.245, 0.0], [4.002, 9.905, 0.0], [0.0, 4.245, 0.0], [0.0, 9.905, 0.0], [6.004, 8.49, 0.0], [6.004, 2.83, 0.0], [2.001, 8.49, 0.0], [2.001, 2.83, 0.0], [6.004, 7.075, 2.001], [6.004, 1.415, 2.001], [2.001, 7.075, 2.001], [2.001, 1.415, 2.001], [0.0, 0.0, 2.001], [0.0, 5.66, 2.001], [4.002, 0.0, 2.001], [4.002, 5.66, 2.001], [0.0, 9.905, 4.002], [0.0, 4.245, 4.002], [4.002, 9.905, 4.002], [4.002, 4.245, 4.002], [2.001, 2.83, 4.002], [2.001, 8.49, 4.002], [6.004, 2.83, 4.002], [6.004, 8.49, 4.002], [2.001, 1.415, 6.004], [2.001, 7.075, 6.004], [6.004, 1.415, 6.004], [6.004, 7.075, 6.004], [4.002, 5.66, 6.004], [4.002, 0.0, 6.004], [0.0, 5.66, 6.004], [0.0, 0.0, 6.004], [3.992, 9.891, 7.997], [0.006, 4.223, 7.994], [4.008, 4.223, 7.995], [7.994, 9.89, 7.997], [5.998, 8.479, 8.008], [1.996, 8.479, 8.007], [1.999, 2.809, 8.014], [6.002, 2.809, 8.013], [4.047, 5.717, 9.895], [0.045, 5.716, 9.895], [3.95, 11.37, 9.913], [7.952, 11.369, 9.913], [2.052, 7.057, 10.029], [6.054, 7.057, 10.029], [5.946, 1.393, 10.048], [1.943, 1.393, 10.048], [3.898, 4.191, 11.812], [7.9, 4.191, 11.812], [0.092, 9.799, 11.819], [4.095, 9.799, 11.819], [5.906, 2.719, 12.125], [2.084, 8.346, 12.125], [1.904, 2.719, 12.125], [6.086, 8.346, 12.125], [4.937, 10.68, 14.032], [0.935, 10.68, 14.032], [2.968, 4.99, 14.056], [6.97, 4.99, 14.056], [4.994, 3.81, 14.065], [0.992, 3.81, 14.065], [6.912, 9.491, 14.072], [2.909, 9.491, 14.072], [0.986, 6.143, 14.076], [4.988, 6.143, 14.076], [6.937, 0.5, 14.095], [2.935, 0.5, 14.095], [5.008, 1.585, 14.107], [1.006, 1.585, 14.107], [6.951, 7.24, 14.112], [2.948, 7.24, 14.112], [1.0, 8.31, 14.143], [5.003, 8.31, 14.143], [6.928, 2.65, 14.16], [2.925, 2.65, 14.16], [4.282, 9.497, 15.856], [0.28, 9.497, 15.856], [4.291, 4.976, 15.865], [0.289, 4.976, 15.865], [6.278, 10.63, 15.862], [2.276, 10.63, 15.862], [4.26, 0.448, 15.871], [0.258, 0.447, 15.871], [4.278, 2.702, 15.881], [0.275, 2.702, 15.881], [6.289, 3.842, 15.89], [2.287, 3.842, 15.89], [2.286, 6.123, 15.896], [6.289, 6.123, 15.896], [0.287, 7.228, 15.91], [4.289, 7.228, 15.91], [6.291, 8.345, 15.942], [2.289, 8.345, 15.942], [6.262, 1.57, 15.949], [2.26, 1.57, 15.949], [0.951, 1.568, 17.697], [4.953, 1.568, 17.697], [2.956, 2.701, 17.692], [0.957, 3.835, 17.669], [6.959, 2.701, 17.692], [4.959, 3.835, 17.669], [2.968, 4.972, 17.674], [0.968, 6.1, 17.685], [6.97, 4.972, 17.674], [4.97, 6.1, 17.685], [2.965, 7.232, 17.706], [0.963, 8.366, 17.692], [6.968, 7.232, 17.706], [4.965, 8.366, 17.692], [2.965, 9.496, 17.675], [0.957, 10.629, 17.666], [6.967, 9.496, 17.675], [4.959, 10.629, 17.666], [2.955, 0.438, 17.687], [6.957, 0.438, 17.687], [0.274, 2.704, 19.467], [4.277, 2.704, 19.467], [2.276, 3.836, 19.466], [0.279, 4.967, 19.464], [6.279, 3.836, 19.466], [4.281, 4.967, 19.464], [2.284, 6.098, 19.47], [0.281, 7.231, 19.473], [6.286, 6.098, 19.47], [4.284, 7.231, 19.473], [2.28, 8.364, 19.48], [0.275, 9.494, 19.465], [6.282, 8.364, 19.48], [4.277, 9.494, 19.465], [2.273, 10.626, 19.461], [0.274, 0.438, 19.464], [6.276, 10.626, 19.461], [4.276, 0.438, 19.464], [2.277, 1.571, 19.479], [6.279, 1.571, 19.479], [0.953, 1.571, 21.246], [4.955, 1.571, 21.246], [2.959, 2.702, 21.26], [0.962, 3.833, 21.257], [6.962, 2.702, 21.26], [4.964, 3.833, 21.257], [2.961, 4.964, 21.252], [0.959, 6.097, 21.242], [6.964, 4.964, 21.252], [4.962, 6.097, 21.242], [2.961, 7.231, 21.26], [0.96, 8.364, 21.26], [6.963, 7.231, 21.26], [4.962, 8.364, 21.26], [2.959, 9.495, 21.256], [0.954, 10.625, 21.247], [6.962, 9.495, 21.256], [4.956, 10.625, 21.247], [2.953, 0.437, 21.248], [6.955, 0.437, 21.248], [0.269, 2.701, 23.046], [4.272, 2.701, 23.046], [2.277, 3.834, 23.055], [0.279, 4.963, 23.033], [6.279, 3.834, 23.055], [4.281, 4.963, 23.032], [2.283, 6.093, 23.023], [0.28, 7.227, 23.032], [6.286, 6.093, 23.023], [4.282, 7.227, 23.032], [2.279, 8.36, 23.055], [0.267, 9.497, 23.048], [6.281, 8.36, 23.055], [4.27, 9.497, 23.048], [2.266, 10.625, 23.034], [0.269, 0.436, 23.015], [6.268, 10.625, 23.034], [4.271, 0.436, 23.015], [2.271, 1.571, 23.03], [6.273, 1.571, 23.03]]}, "structure_relaxed_in_r2scan": {"lattice_angstrom": [[8.005, 0.0, 0.0], [0.0, 11.32, 0.0], [-0.742, 4.53, 40.718]], "species": ["Be", "Be", "Be", "Be", "Be", "Be", "Be", "Be", "Be", "Be", "Be", "Be", "Be", "Be", "Be", "Be", "Be", "Be", "Be", "Be", "Be", "Be", "Be", "Be", "Be", "Be", "Be", "Be", "Be", "Be", "Be", "Be", "Be", "Be", "Be", "Be", "Be", "Be", "Be", "Be", "Be", "Be", "Be", "Be", "Te", "Te", "Te", "Te", "Te", "Te", "Te", "Te", "Be", "Be", "Be", "Be", "Be", "Be", "Be", "Be", "Te", "Te", "Te", "Te", "Te", "Te", "Te", "Te", "Be", "Be", "Be", "Be", "Te", "Te", "Te", "Te", "Be", "Be", "Be", "Be", "Te", "Te", "Te", "Te", "Be", "Be", "Be", "Be", "Te", "Te", "Te", "Te", "Be", "Be", "Be", "Be", "Te", "Te", "Te", "Te", "Be", "Be", "Be", "Be", "Te", "Te", "Te", "Te", "Be", "Be", "Be", "Be", "Te", "Te", "Te", "Te", "Be", "Be", "Be", "Be", "Te", "Te", "Te", "Te", "Be", "Be", "Be", "Be", "Be", "Be", "Be", "Be", "Te", "Te", "Te", "Te", "Te", "Te", "Te", "Te", "Be", "Be", "Be", "Be", "Be", "Be", "Be", "Be", "Be", "Be", "Be", "Be", "Be", "Be", "Be", "Be", "Be", "Be", "Be", "Be", "Be", "Be", "Be", "Be", "Be", "Be", "Be", "Be", "Be", "Be", "Be", "Be", "Be", "Be", "Be", "Be", "Be", "Be", "Be", "Be", "Be", "Be", "Be", "Be", "Be", "Be", "Be", "Be", "Be", "Be", "Be", "Be", "Be", "Be", "Be", "Be", "Be", "Be", "Be", "Be", "Be", "Be", "Be", "Be", "Be", "Be", "Be", "Be", "Be", "Be", "Be", "Be", "Be", "Be", "Be", "Be", "Be", "Be", "Be", "Be", "Be", "Be", "Be", "Be", "Be", "Be", "Be", "Be", "Be", "Be", "Be", "Be", "Be", "Be", "Be", "Be", "Be", "Be", "Be", "Be", "Be", "Be", "Be", "Be", "Be", "Be", "Be", "Be", "Be", "Be", "Be", "Be", "Be", "Be", "Be", "Be", "Be", "Be", "Be", "Be", "Be", "Be", "Be", "Be"], "cartesian_positions_angstrom": [[5.734, 1.577, -15.931], [1.731, 1.577, -15.931], [5.701, 8.348, -15.935], [1.699, 8.348, -15.935], [3.699, 7.237, -15.914], [7.701, 7.237, -15.914], [5.708, 6.131, -15.891], [1.706, 6.131, -15.891], [1.698, 3.845, -15.892], [5.701, 3.845, -15.892], [3.71, 2.701, -15.888], [7.712, 2.701, -15.888], [7.73, 0.459, -15.874], [3.727, 0.459, -15.874], [5.7, 10.634, -15.863], [7.706, 4.98, -15.85], [1.698, 10.634, -15.863], [3.704, 4.98, -15.85], [3.698, 9.493, -15.85], [7.701, 9.493, -15.85], [1.064, 2.662, -14.161], [5.066, 2.662, -14.161], [6.984, 8.318, -14.152], [2.981, 8.318, -14.152], [6.994, 1.594, -14.092], [2.992, 1.594, -14.092], [1.047, 7.244, -14.096], [5.049, 7.244, -14.096], [1.046, 0.502, -14.102], [5.048, 0.502, -14.102], [7.013, 6.144, -14.09], [3.01, 6.144, -14.09], [5.07, 9.49, -14.101], [1.067, 9.49, -14.101], [6.996, 3.804, -14.099], [2.993, 3.804, -14.099], [5.039, 4.991, -14.052], [1.037, 4.991, -14.052], [7.04, 10.681, -14.044], [3.038, 10.681, -14.044], [6.115, 2.752, -12.16], [2.112, 2.752, -12.159], [1.912, 8.372, -12.156], [5.915, 8.372, -12.155], [7.916, 9.81, -11.797], [3.913, 9.808, -11.796], [4.107, 4.175, -11.776], [0.104, 4.176, -11.776], [2.058, 1.404, -10.041], [6.06, 1.404, -10.041], [1.964, 7.071, -10.022], [5.963, 7.068, -10.023], [4.049, 11.374, -9.921], [0.047, 11.375, -9.921], [7.974, 5.726, -9.908], [3.971, 5.723, -9.906], [2.008, 2.817, -8.032], [6.012, 2.817, -8.032], [6.006, 8.486, -8.024], [2.003, 8.488, -8.023], [8.005, 4.234, -7.984], [4.013, 9.898, -7.985], [4.003, 4.231, -7.982], [0.009, 9.898, -7.985], [6.004, 7.075, -6.004], [6.004, 1.415, -6.004], [2.001, 7.075, -6.004], [2.001, 1.415, -6.004], [0.0, 0.0, -6.004], [0.0, 5.66, -6.004], [4.002, 0.0, -6.004], [4.002, 5.66, -6.004], [0.0, 9.905, -4.002], [0.0, 4.245, -4.002], [4.002, 9.905, -4.002], [4.002, 4.245, -4.002], [2.001, 2.83, -4.002], [2.001, 8.49, -4.002], [6.004, 2.83, -4.002], [6.004, 8.49, -4.002], [2.001, 1.415, -2.001], [2.001, 7.075, -2.001], [6.004, 1.415, -2.001], [6.004, 7.075, -2.001], [4.002, 5.66, -2.001], [4.002, 0.0, -2.001], [0.0, 5.66, -2.001], [0.0, 0.0, -2.001], [4.002, 4.245, 0.0], [4.002, 9.905, 0.0], [0.0, 4.245, 0.0], [0.0, 9.905, 0.0], [6.004, 8.49, 0.0], [6.004, 2.83, 0.0], [2.001, 8.49, 0.0], [2.001, 2.83, 0.0], [6.004, 7.075, 2.001], [6.004, 1.415, 2.001], [2.001, 7.075, 2.001], [2.001, 1.415, 2.001], [0.0, 0.0, 2.001], [0.0, 5.66, 2.001], [4.002, 0.0, 2.001], [4.002, 5.66, 2.001], [0.0, 9.905, 4.002], [0.0, 4.245, 4.002], [4.002, 9.905, 4.002], [4.002, 4.245, 4.002], [2.001, 2.83, 4.002], [2.001, 8.49, 4.002], [6.004, 2.83, 4.002], [6.004, 8.49, 4.002], [2.001, 1.415, 6.004], [2.001, 7.075, 6.004], [6.004, 1.415, 6.004], [6.004, 7.075, 6.004], [4.002, 5.66, 6.004], [4.002, 0.0, 6.004], [0.0, 5.66, 6.004], [0.0, 0.0, 6.004], [3.991, 9.887, 7.982], [-0.001, 4.226, 7.982], [4.001, 4.227, 7.982], [7.993, 9.887, 7.981], [5.999, 8.477, 8.027], [1.997, 8.477, 8.026], [1.993, 2.812, 8.032], [5.995, 2.812, 8.032], [4.026, 5.704, 9.915], [0.024, 5.704, 9.915], [3.952, 11.357, 9.919], [7.954, 11.356, 9.919], [2.034, 7.049, 10.025], [6.036, 7.049, 10.025], [5.944, 1.384, 10.033], [1.941, 1.383, 10.033], [3.886, 4.136, 11.78], [7.889, 4.136, 11.78], [0.075, 9.792, 11.798], [4.077, 9.792, 11.798], [5.886, 2.718, 12.155], [2.079, 8.355, 12.157], [1.884, 2.718, 12.155], [6.081, 8.355, 12.157], [4.953, 10.68, 14.044], [0.951, 10.68, 14.044], [2.948, 4.993, 14.056], [6.95, 4.993, 14.056], [4.994, 3.817, 14.101], [0.992, 3.817, 14.101], [6.922, 9.489, 14.102], [2.919, 9.489, 14.102], [0.982, 6.139, 14.092], [4.985, 6.139, 14.092], [6.936, 0.499, 14.099], [2.933, 0.499, 14.099], [5.002, 1.59, 14.096], [0.999, 1.59, 14.096], [6.942, 7.237, 14.1], [2.94, 7.237, 14.1], [1.004, 8.311, 14.156], [5.007, 8.312, 14.156], [6.922, 2.664, 14.167], [2.919, 2.664, 14.167], [4.287, 9.494, 15.851], [0.284, 9.494, 15.851], [4.283, 4.984, 15.854], [0.28, 4.984, 15.854], [6.287, 10.632, 15.867], [2.285, 10.632, 15.867], [4.263, 0.455, 15.872], [0.261, 0.455, 15.872], [4.277, 2.703, 15.888], [0.275, 2.703, 15.888], [6.29, 3.85, 15.895], [2.288, 3.85, 15.895], [2.274, 6.132, 15.9], [6.277, 6.132, 15.9], [0.287, 7.236, 15.917], [4.289, 7.236, 15.917], [6.292, 8.348, 15.94], [2.29, 8.348, 15.94], [6.256, 1.573, 15.936], [2.254, 1.573, 15.936], [0.953, 1.575, 17.688], [4.956, 1.575, 17.688], [2.956, 2.706, 17.688], [0.956, 3.84, 17.666], [6.958, 2.706, 17.688], [4.958, 3.84, 17.666], [2.962, 4.979, 17.663], [0.97, 6.111, 17.679], [6.964, 4.979, 17.663], [4.972, 6.111, 17.679], [2.963, 7.234, 17.697], [0.964, 8.36, 17.686], [6.966, 7.234, 17.697], [4.967, 8.36, 17.686], [2.963, 9.502, 17.67], [0.96, 10.638, 17.654], [6.965, 9.502, 17.67], [4.962, 10.638, 17.654], [2.954, 0.443, 17.676], [6.956, 0.443, 17.676], [0.28, 2.708, 19.469], [4.282, 2.708, 19.469], [2.282, 3.841, 19.471], [0.28, 4.974, 19.455], [6.285, 3.841, 19.471], [4.283, 4.974, 19.455], [2.28, 6.108, 19.465], [0.285, 7.236, 19.474], [6.282, 6.108, 19.465], [4.287, 7.236, 19.474], [2.282, 8.364, 19.48], [0.278, 9.501, 19.459], [6.284, 8.364, 19.48], [4.281, 9.501, 19.459], [2.278, 10.634, 19.46], [0.277, 0.445, 19.457], [6.281, 10.634, 19.46], [4.28, 0.445, 19.457], [2.276, 1.576, 19.475], [6.279, 1.576, 19.475], [0.96, 1.573, 21.25], [4.962, 1.573, 21.25], [2.959, 2.707, 21.267], [0.959, 3.841, 21.259], [6.961, 2.707, 21.267], [4.962, 3.841, 21.259], [2.965, 4.975, 21.254], [0.964, 6.107, 21.246], [6.967, 4.975, 21.254], [4.967, 6.107, 21.246], [2.96, 7.234, 21.258], [0.962, 8.364, 21.259], [6.962, 7.234, 21.258], [4.964, 8.364, 21.259], [2.96, 9.5, 21.264], [0.958, 10.637, 21.249], [6.963, 9.5, 21.264], [4.96, 10.637, 21.249], [2.956, 0.445, 21.246], [6.958, 0.445, 21.246], [0.279, 2.711, 23.054], [4.281, 2.711, 23.054], [2.283, 3.845, 23.07], [0.284, 4.975, 23.039], [6.286, 3.845, 23.069], [4.287, 4.975, 23.039], [2.288, 6.109, 23.03], [0.285, 7.235, 23.038], [6.291, 6.109, 23.03], [4.287, 7.235, 23.038], [2.283, 8.364, 23.059], [0.279, 9.505, 23.06], [6.286, 8.364, 23.059], [4.282, 9.505, 23.06], [2.274, 10.64, 23.041], [0.276, 0.446, 23.024], [6.277, 10.64, 23.041], [4.279, 0.446, 23.024], [2.276, 1.571, 23.038], [6.278, 1.571, 23.038]]}}, {"contact_face": "(10-11)", "contact_strains_percent": [-0.0, -1.6], "area_angstrom2": 45.3, "formula": "Be106Te26", "electron_barrier_eV": 1.06, "hole_barrier_eV": 1.35, "interface_energy_J_per_m2": 2.0, "k_mesh": [4, 4, 1], "largest_force_eV_per_angstrom": 0.102, "relaxation_settled": true, "thickest_mixed_layer_angstrom": 0.0, "contact_atoms": 80, "contact_atoms_over_3.6_angstrom_from_the_semiconductors": 60, "structure_from_the_learned_potential": {"lattice_angstrom": [[4.002, 5.66, 0.0], [-4.002, 5.66, 0.0], [-1.371, -0.019, 40.25]], "species": ["Be", "Be", "Be", "Be", "Be", "Be", "Be", "Be", "Be", "Be", "Be", "Be", "Be", "Be", "Be", "Be", "Be", "Be", "Be", "Be", "Be", "Be", "Te", "Te", "Te", "Te", "Be", "Be", "Be", "Be", "Te", "Te", "Te", "Te", "Be", "Be", "Te", "Te", "Be", "Be", "Te", "Te", "Be", "Be", "Te", "Te", "Be", "Be", "Te", "Te", "Be", "Be", "Te", "Te", "Be", "Be", "Te", "Te", "Be", "Be", "Te", "Te", "Be", "Be", "Be", "Be", "Te", "Te", "Te", "Te", "Be", "Be", "Be", "Be", "Be", "Be", "Be", "Be", "Be", "Be", "Be", "Be", "Be", "Be", "Be", "Be", "Be", "Be", "Be", "Be", "Be", "Be", "Be", "Be", "Be", "Be", "Be", "Be", "Be", "Be", "Be", "Be", "Be", "Be", "Be", "Be", "Be", "Be", "Be", "Be", "Be", "Be", "Be", "Be", "Be", "Be", "Be", "Be", "Be", "Be", "Be", "Be", "Be", "Be", "Be", "Be", "Be", "Be", "Be", "Be", "Be", "Be"], "cartesian_positions_angstrom": [[1.906, 7.762, -16.048], [-2.099, 6.69, -16.012], [1.912, 3.264, -15.999], [-2.101, 4.383, -15.993], [1.909, 5.526, -15.955], [0.052, 4.392, -15.662], [0.061, 2.122, -15.657], [0.06, 6.642, -15.644], [0.062, 8.924, -15.635], [0.063, 11.198, -15.622], [-1.243, 3.226, -14.334], [-1.226, 5.534, -14.302], [-1.212, 7.755, -14.278], [2.792, 6.703, -14.243], [2.848, 4.412, -14.175], [1.016, 7.764, -14.084], [0.997, 3.209, -14.021], [-2.978, 6.678, -13.991], [-3.007, 4.403, -13.944], [0.954, 5.549, -13.916], [1.976, 8.483, -12.185], [-2.027, 8.271, -12.12], [0.034, 4.251, -11.916], [-0.09, 9.785, -11.775], [2.027, 7.114, -10.068], [-2.012, 7.008, -10.029], [-0.029, 11.354, -9.904], [0.053, 5.727, -9.896], [-2.0, 8.465, -8.012], [2.003, 8.488, -8.015], [0.014, 4.233, -8.002], [-0.008, 9.885, -7.984], [-2.001, 7.075, -6.004], [2.001, 7.075, -6.004], [-4.002, 5.66, -6.004], [0.0, 5.66, -6.004], [0.0, 9.905, -4.002], [0.0, 4.245, -4.002], [-2.001, 8.49, -4.002], [-2.001, 2.83, -4.002], [-2.001, 7.075, -2.001], [2.001, 7.075, -2.001], [0.0, 0.0, -2.001], [0.0, 5.66, -2.001], [0.0, 9.905, 0.0], [0.0, 4.245, 0.0], [2.001, 2.83, 0.0], [-2.001, 2.83, 0.0], [-2.001, 7.075, 2.001], [2.001, 7.075, 2.001], [-4.002, 5.66, 2.001], [0.0, 5.66, 2.001], [0.0, 9.905, 4.002], [0.0, 4.245, 4.002], [2.001, 2.83, 4.002], [-2.001, 2.83, 4.002], [-2.001, 7.075, 6.004], [2.001, 7.075, 6.004], [-4.002, 5.66, 6.004], [0.0, 5.66, 6.004], [0.01, 4.224, 7.983], [-0.013, 9.89, 8.0], [1.999, 8.485, 8.016], [-2.003, 8.464, 8.012], [-0.05, 11.384, 9.894], [0.027, 5.694, 9.902], [-1.991, 7.01, 10.029], [1.978, 7.108, 10.067], [0.089, 4.127, 11.774], [-0.028, 9.91, 11.921], [-1.978, 8.277, 12.12], [2.027, 8.476, 12.18], [3.047, 5.541, 13.924], [-0.996, 4.39, 13.946], [-1.024, 6.667, 13.994], [-0.994, 8.854, 14.025], [-1.013, 2.097, 14.086], [1.157, 4.397, 14.181], [1.211, 6.69, 14.243], [1.214, 2.084, 14.282], [-2.779, 5.522, 14.301], [1.242, 8.871, 14.336], [-0.063, 5.525, 15.626], [-0.06, 3.251, 15.641], [-0.058, 0.969, 15.649], [-0.06, 7.767, 15.661], [-0.052, 10.038, 15.668], [2.093, 5.512, 15.96], [-1.903, 4.369, 15.994], [2.091, 3.25, 16.005], [-1.902, 6.675, 16.016], [2.098, 7.749, 16.051], [-3.152, 5.513, 17.392], [0.846, 8.905, 17.401], [0.844, 6.629, 17.401], [0.841, 4.381, 17.387], [0.843, 2.121, 17.403], [-0.993, 5.511, 17.693], [-0.996, 3.248, 17.707], [3.007, 6.635, 17.711], [3.008, 4.38, 17.69], [-0.999, 7.777, 17.716], [-2.229, 4.378, 19.117], [1.771, 7.772, 19.122], [1.775, 5.507, 19.121], [1.773, 3.247, 19.122], [-2.23, 6.64, 19.122], [-0.07, 4.378, 19.408], [-0.07, 2.113, 19.414], [-0.07, 11.168, 19.412], [-0.07, 8.906, 19.413], [-0.071, 6.64, 19.415], [-1.3, 3.245, 20.841], [2.704, 6.639, 20.838], [2.702, 4.376, 20.846], [-1.299, 7.772, 20.839], [-1.301, 5.507, 20.843], [0.859, 3.246, 21.132], [-3.142, 6.639, 21.133], [0.858, 10.037, 21.138], [0.862, 7.771, 21.132], [0.858, 5.506, 21.134], [-0.371, 2.114, 22.538], [3.625, 5.508, 22.56], [-0.374, 8.905, 22.546], [-0.374, 6.631, 22.543], [-0.376, 4.377, 22.564], [-2.214, 7.779, 22.852], [-2.221, 5.51, 22.864], [-2.216, 3.242, 22.853], [1.789, 6.626, 22.853], [1.79, 4.378, 22.868]]}, "structure_relaxed_in_r2scan": {"lattice_angstrom": [[4.002, 5.66, 0.0], [-4.002, 5.66, 0.0], [-1.408, -0.016, 40.22]], "species": ["Be", "Be", "Be", "Be", "Be", "Be", "Be", "Be", "Be", "Be", "Be", "Be", "Be", "Be", "Be", "Be", "Be", "Be", "Be", "Be", "Be", "Be", "Te", "Te", "Te", "Te", "Be", "Be", "Be", "Be", "Te", "Te", "Te", "Te", "Be", "Be", "Te", "Te", "Be", "Be", "Te", "Te", "Be", "Be", "Te", "Te", "Be", "Be", "Te", "Te", "Be", "Be", "Te", "Te", "Be", "Be", "Te", "Te", "Be", "Be", "Te", "Te", "Be", "Be", "Be", "Be", "Te", "Te", "Te", "Te", "Be", "Be", "Be", "Be", "Be", "Be", "Be", "Be", "Be", "Be", "Be", "Be", "Be", "Be", "Be", "Be", "Be", "Be", "Be", "Be", "Be", "Be", "Be", "Be", "Be", "Be", "Be", "Be", "Be", "Be", "Be", "Be", "Be", "Be", "Be", "Be", "Be", "Be", "Be", "Be", "Be", "Be", "Be", "Be", "Be", "Be", "Be", "Be", "Be", "Be", "Be", "Be", "Be", "Be", "Be", "Be", "Be", "Be", "Be", "Be", "Be", "Be"], "cartesian_positions_angstrom": [[1.919, 7.757, -16.021], [-2.08, 6.704, -15.993], [1.932, 3.254, -16.009], [-2.073, 4.374, -15.993], [1.926, 5.522, -15.97], [0.079, 4.394, -15.657], [0.083, 2.124, -15.665], [0.085, 6.641, -15.632], [0.089, 8.92, -15.615], [0.096, 11.191, -15.61], [-1.23, 3.218, -14.307], [-1.217, 5.537, -14.282], [-1.188, 7.76, -14.268], [2.806, 6.691, -14.25], [2.85, 4.409, -14.185], [1.025, 7.758, -14.066], [1.029, 3.214, -14.069], [-2.968, 6.695, -13.994], [-2.992, 4.408, -13.941], [0.981, 5.528, -13.945], [1.936, 8.527, -12.186], [-2.058, 8.29, -12.136], [0.005, 4.246, -11.882], [-0.136, 9.803, -11.761], [1.997, 7.119, -10.038], [-2.041, 7.014, -10.013], [-0.059, 11.354, -9.907], [0.018, 5.727, -9.91], [-2.012, 8.47, -8.027], [1.994, 8.495, -8.024], [0.003, 4.241, -7.989], [-0.02, 9.894, -7.972], [-2.001, 7.075, -6.004], [2.001, 7.075, -6.004], [-4.002, 5.66, -6.004], [0.0, 5.66, -6.004], [0.0, 9.905, -4.002], [0.0, 4.245, -4.002], [-2.001, 8.49, -4.002], [-2.001, 2.83, -4.002], [-2.001, 7.075, -2.001], [2.001, 7.075, -2.001], [0.0, 0.0, -2.001], [0.0, 5.66, -2.001], [0.0, 9.905, 0.0], [0.0, 4.245, 0.0], [2.001, 2.83, 0.0], [-2.001, 2.83, 0.0], [-2.001, 7.075, 2.001], [2.001, 7.075, 2.001], [-4.002, 5.66, 2.001], [0.0, 5.66, 2.001], [0.0, 9.905, 4.002], [0.0, 4.245, 4.002], [2.001, 2.83, 4.002], [-2.001, 2.83, 4.002], [-2.001, 7.075, 6.004], [2.001, 7.075, 6.004], [-4.002, 5.66, 6.004], [0.0, 5.66, 6.004], [0.022, 4.233, 7.974], [-0.0, 9.899, 7.99], [2.012, 8.493, 8.027], [-1.988, 8.469, 8.029], [-0.012, 11.383, 9.916], [0.063, 5.692, 9.912], [-1.957, 7.014, 10.018], [2.012, 7.115, 10.043], [0.143, 4.141, 11.768], [0.006, 9.902, 11.893], [-1.939, 8.29, 12.145], [2.077, 8.522, 12.195], [3.036, 5.517, 13.959], [-0.996, 4.394, 13.954], [-1.019, 6.681, 14.009], [-1.013, 8.86, 14.08], [-1.01, 2.086, 14.077], [1.167, 4.394, 14.197], [1.212, 6.677, 14.263], [1.204, 2.087, 14.279], [-2.772, 5.523, 14.293], [1.244, 8.863, 14.32], [-0.079, 5.517, 15.625], [-0.071, 3.246, 15.63], [-0.068, 0.966, 15.646], [-0.066, 7.77, 15.678], [-0.063, 10.04, 15.67], [2.093, 5.507, 15.985], [-1.913, 4.359, 16.006], [2.089, 3.239, 16.024], [-1.906, 6.691, 16.007], [2.101, 7.742, 16.034], [-3.151, 5.512, 17.396], [0.846, 8.898, 17.404], [0.843, 6.635, 17.395], [0.838, 4.378, 17.385], [0.842, 2.116, 17.4], [-0.997, 5.516, 17.696], [-1.002, 3.243, 17.706], [2.998, 6.646, 17.708], [2.997, 4.377, 17.688], [-1.008, 7.765, 17.716], [-2.234, 4.378, 19.113], [1.766, 7.773, 19.131], [1.767, 5.508, 19.119], [1.767, 3.244, 19.124], [-2.239, 6.639, 19.126], [-0.071, 4.377, 19.396], [-0.077, 2.113, 19.403], [-0.075, 11.169, 19.404], [-0.076, 8.907, 19.403], [-0.077, 6.644, 19.403], [-1.309, 3.247, 20.834], [2.694, 6.643, 20.835], [2.689, 4.376, 20.841], [-1.308, 7.773, 20.834], [-1.31, 5.509, 20.833], [0.851, 3.243, 21.115], [-3.148, 6.639, 21.112], [0.85, 10.038, 21.125], [0.851, 7.772, 21.106], [0.851, 5.507, 21.118], [-0.379, 2.103, 22.519], [3.613, 5.515, 22.54], [-0.385, 8.902, 22.531], [-0.383, 6.644, 22.528], [-0.382, 4.376, 22.548], [-2.229, 7.774, 22.837], [-2.239, 5.51, 22.841], [-2.232, 3.236, 22.833], [1.772, 6.634, 22.843], [1.778, 4.378, 22.853]]}}, {"contact_face": "(10-10)", "contact_strains_percent": [3.7, -1.5], "area_angstrom2": 90.6, "formula": "Be206Te52", "electron_barrier_eV": 1.5, "hole_barrier_eV": 0.91, "interface_energy_J_per_m2": 2.06, "k_mesh": [4, 4, 1], "largest_force_eV_per_angstrom": 0.048, "relaxation_settled": true, "thickest_mixed_layer_angstrom": 0.0, "contact_atoms": 154, "contact_atoms_over_3.6_angstrom_from_the_semiconductors": 112, "structure_from_the_learned_potential": {"lattice_angstrom": [[8.005, 5.66, 0.0], [-8.005, 5.66, 0.0], [-0.724, -2.046, 40.419]], "species": ["Be", "Be", "Be", "Be", "Be", "Be", "Be", "Be", "Be", "Be", "Be", "Be", "Be", "Be", "Be", "Be", "Be", "Be", "Be", "Be", "Be", "Be", "Be", "Be", "Be", "Be", "Be", "Be", "Be", "Be", "Be", "Be", "Be", "Be", "Be", "Be", "Be", "Be", "Be", "Be", "Be", "Be", "Be", "Be", "Be", "Be", "Be", "Be", "Te", "Te", "Te", "Te", "Te", "Te", "Te", "Te", "Be", "Be", "Be", "Be", "Be", "Be", "Be", "Be", "Te", "Te", "Te", "Te", "Te", "Te", "Te", "Te", "Be", "Be", "Be", "Be", "Te", "Te", "Te", "Te", "Be", "Be", "Be", "Be", "Te", "Te", "Te", "Te", "Be", "Be", "Be", "Be", "Te", "Te", "Te", "Te", "Be", "Be", "Be", "Be", "Te", "Te", "Te", "Te", "Be", "Be", "Be", "Be", "Te", "Te", "Te", "Te", "Be", "Be", "Be", "Be", "Te", "Te", "Te", "Te", "Be", "Be", "Be", "Be", "Te", "Te", "Te", "Te", "Be", "Be", "Be", "Be", "Be", "Be", "Be", "Be", "Te", "Te", "Te", "Te", "Te", "Te", "Te", "Te", "Be", "Be", "Be", "Be", "Be", "Be", "Be", "Be", "Be", "Be", "Be", "Be", "Be", "Be", "Be", "Be", "Be", "Be", "Be", "Be", "Be", "Be", "Be", "Be", "Be", "Be", "Be", "Be", "Be", "Be", "Be", "Be", "Be", "Be", "Be", "Be", "Be", "Be", "Be", "Be", "Be", "Be", "Be", "Be", "Be", "Be", "Be", "Be", "Be", "Be", "Be", "Be", "Be", "Be", "Be", "Be", "Be", "Be", "Be", "Be", "Be", "Be", "Be", "Be", "Be", "Be", "Be", "Be", "Be", "Be", "Be", "Be", "Be", "Be", "Be", "Be", "Be", "Be", "Be", "Be", "Be", "Be", "Be", "Be", "Be", "Be", "Be", "Be", "Be", "Be", "Be", "Be", "Be", "Be", "Be", "Be", "Be", "Be", "Be", "Be", "Be", "Be", "Be", "Be", "Be", "Be", "Be", "Be", "Be", "Be", "Be", "Be", "Be", "Be"], "cartesian_positions_angstrom": [[2.6, 5.511, -16.64], [-1.78, 4.478, -16.635], [4.779, 6.017, -16.619], [0.417, 5.002, -16.608], [-3.954, 3.972, -16.605], [-1.034, 0.879, -16.595], [1.875, 9.106, -16.601], [-0.323, 8.59, -16.598], [-4.695, 7.558, -16.572], [-2.517, 8.059, -16.572], [1.142, 1.392, -16.559], [-2.513, 2.405, -16.0], [1.159, 7.059, -15.992], [-1.038, 6.529, -15.977], [3.329, 7.567, -15.973], [1.858, 3.475, -15.929], [-1.784, 10.139, -15.929], [-3.22, 6.006, -15.91], [-0.33, 2.956, -15.896], [4.043, 3.96, -15.9], [0.411, 10.643, -15.889], [-5.4, 5.494, -15.854], [1.526, 5.292, -14.69], [3.69, 5.8, -14.667], [-2.833, 4.196, -14.659], [0.043, 1.147, -14.633], [-1.413, 8.309, -14.623], [5.868, 6.29, -14.621], [0.796, 8.806, -14.625], [2.949, 9.316, -14.609], [-3.608, 7.783, -14.596], [-0.697, 4.778, -14.598], [-5.779, 7.298, -14.458], [2.239, 7.278, -14.051], [-1.45, 2.648, -14.054], [0.052, 6.807, -14.043], [-2.096, 6.335, -14.027], [4.454, 7.81, -13.984], [-0.698, 10.403, -14.013], [0.786, 3.214, -13.983], [2.955, 3.725, -13.984], [5.12, 4.225, -13.99], [-6.572, 5.218, -13.919], [-4.283, 5.71, -13.873], [-1.875, 8.329, -12.363], [2.068, 8.65, -12.268], [2.0, 2.621, -12.126], [-2.224, 2.829, -11.959], [-0.079, 3.981, -11.834], [4.063, 4.024, -11.804], [0.064, 9.939, -11.795], [-4.024, 4.435, -11.762], [2.029, 7.092, -10.163], [-1.923, 7.063, -10.1], [5.93, 7.05, -9.997], [-6.008, 7.071, -9.995], [0.068, 5.69, -9.979], [3.966, 5.673, -9.935], [-0.028, 11.404, -9.883], [-3.978, 5.773, -9.804], [2.005, 8.449, -8.056], [-1.978, 8.471, -8.042], [-2.006, 2.827, -7.997], [1.99, 2.843, -7.993], [0.002, 4.251, -8.009], [4.002, 4.221, -7.991], [0.01, 9.892, -7.985], [-4.0, 4.227, -7.96], [2.001, 7.075, -6.004], [-2.001, 7.075, -6.004], [-2.001, 1.415, -6.004], [2.001, 1.415, -6.004], [-4.002, 5.66, -6.004], [-8.005, 5.66, -6.004], [0.0, 5.66, -6.004], [4.002, 5.66, -6.004], [-4.002, 4.245, -4.002], [0.0, 9.905, -4.002], [0.0, 4.245, -4.002], [4.002, 4.245, -4.002], [-2.001, 8.49, -4.002], [2.001, 2.83, -4.002], [2.001, 8.49, -4.002], [-2.001, 2.83, -4.002], [-2.001, 7.075, -2.001], [2.001, 1.415, -2.001], [2.001, 7.075, -2.001], [-2.001, 1.415, -2.001], [0.0, 0.0, -2.001], [4.002, 5.66, -2.001], [-4.002, 5.66, -2.001], [0.0, 5.66, -2.001], [0.0, 9.905, 0.0], [4.002, 4.245, 0.0], [-4.002, 4.245, 0.0], [0.0, 4.245, 0.0], [2.001, 2.83, 0.0], [-2.001, 2.83, 0.0], [-2.001, 8.49, 0.0], [2.001, 8.49, 0.0], [2.001, 1.415, 2.001], [-2.001, 1.415, 2.001], [-2.001, 7.075, 2.001], [2.001, 7.075, 2.001], [4.002, 5.66, 2.001], [0.0, 5.66, 2.001], [-8.005, 5.66, 2.001], [-4.002, 5.66, 2.001], [4.002, 4.245, 4.002], [0.0, 4.245, 4.002], [0.0, 9.905, 4.002], [-4.002, 4.245, 4.002], [-2.001, 2.83, 4.002], [2.001, 8.49, 4.002], [2.001, 2.83, 4.002], [-2.001, 8.49, 4.002], [-2.001, 1.415, 6.004], [2.001, 7.075, 6.004], [2.001, 1.415, 6.004], [-2.001, 7.075, 6.004], [0.0, 5.66, 6.004], [-4.002, 5.66, 6.004], [4.002, 5.66, 6.004], [0.0, 0.0, 6.004], [-4.005, 4.227, 7.959], [0.006, 9.892, 7.985], [3.998, 4.221, 7.99], [-0.002, 4.25, 8.01], [1.987, 2.843, 7.992], [-2.011, 2.827, 7.995], [-1.982, 8.469, 8.042], [1.999, 8.447, 8.057], [-3.987, 5.774, 9.802], [-0.033, 11.404, 9.881], [3.956, 5.673, 9.933], [0.056, 5.688, 9.981], [5.923, 7.048, 9.992], [-6.014, 7.074, 9.995], [-1.932, 7.063, 10.102], [2.018, 7.091, 10.166], [-4.035, 4.436, 11.761], [0.05, 9.944, 11.795], [4.058, 4.028, 11.804], [-0.094, 3.971, 11.852], [-2.238, 2.823, 11.952], [2.004, 2.616, 12.138], [2.058, 8.661, 12.272], [-1.884, 8.332, 12.358], [-4.274, 5.726, 13.87], [-6.56, 5.234, 13.925], [5.127, 4.24, 13.989], [2.961, 3.739, 13.988], [-0.69, 10.421, 14.016], [0.798, 3.222, 13.993], [4.464, 7.823, 13.99], [-2.086, 6.352, 14.03], [-1.435, 2.663, 14.043], [0.066, 6.824, 14.047], [2.249, 7.29, 14.056], [-5.768, 7.31, 14.468], [-3.595, 7.799, 14.599], [-0.682, 4.793, 14.598], [5.88, 6.304, 14.628], [-5.048, 3.67, 14.614], [0.81, 8.82, 14.629], [-1.403, 8.326, 14.625], [0.054, 1.16, 14.641], [-2.82, 4.213, 14.668], [3.702, 5.815, 14.677], [1.538, 5.306, 14.702], [-5.393, 5.505, 15.858], [0.417, 10.654, 15.896], [4.049, 3.972, 15.905], [-0.325, 2.967, 15.901], [-3.213, 6.02, 15.914], [-1.778, 10.15, 15.932], [1.865, 3.485, 15.937], [3.339, 7.582, 15.977], [-1.03, 6.542, 15.979], [1.166, 7.073, 15.998], [-2.503, 2.42, 16.002], [1.151, 1.403, 16.565], [-2.507, 8.074, 16.578], [-4.685, 7.569, 16.578], [-0.313, 8.604, 16.601], [1.884, 9.12, 16.608], [-1.024, 0.89, 16.606], [-3.942, 3.985, 16.608], [0.427, 5.015, 16.615], [4.79, 6.032, 16.626], [-1.771, 4.493, 16.641], [2.61, 5.526, 16.647], [4.419, 7.84, 17.932], [-0.668, 10.401, 17.907], [-1.402, 2.689, 17.932], [2.24, 7.322, 17.955], [-6.491, 5.267, 17.892], [0.774, 3.202, 17.902], [-4.31, 5.78, 17.893], [2.968, 3.706, 17.903], [-2.126, 6.296, 17.933], [5.148, 4.226, 17.914], [0.057, 6.811, 17.934], [5.884, 6.29, 18.569], [0.786, 8.867, 18.577], [0.06, 1.14, 18.574], [3.698, 5.773, 18.588], [-5.039, 3.729, 18.577], [-5.767, 7.316, 18.548], [-2.853, 4.239, 18.587], [-3.59, 7.828, 18.569], [-0.672, 4.753, 18.58], [-1.4, 8.35, 18.566], [1.515, 5.257, 18.584], [-2.493, 2.43, 19.884], [0.418, 10.661, 19.882], [-0.308, 2.942, 19.872], [3.33, 7.584, 19.885], [-5.405, 5.522, 19.873], [1.874, 3.45, 19.873], [-3.224, 6.038, 19.888], [4.057, 3.965, 19.874], [-1.038, 6.554, 19.886], [-1.762, 10.145, 19.884], [1.146, 7.068, 19.892], [-1.033, 0.885, 20.548], [1.876, 9.13, 20.556], [1.147, 1.394, 20.54], [4.786, 6.028, 20.535], [-3.948, 3.985, 20.545], [-4.676, 7.57, 20.546], [-1.764, 4.494, 20.543], [-2.492, 8.089, 20.539], [0.42, 5.005, 20.535], [-0.306, 8.609, 20.555], [2.604, 5.519, 20.54], [-1.404, 2.69, 21.843], [-6.499, 5.262, 21.875], [0.782, 3.193, 21.833], [4.42, 7.837, 21.835], [-4.322, 5.772, 21.854], [2.966, 3.71, 21.835], [-2.132, 6.292, 21.86], [5.151, 4.23, 21.853], [0.055, 6.807, 21.851], [-0.671, 10.404, 21.854], [2.235, 7.329, 21.85], [0.045, 1.144, 22.523], [-5.038, 3.724, 22.531], [-5.766, 7.309, 22.518], [5.874, 6.289, 22.489], [-2.855, 4.238, 22.493], [-3.586, 7.829, 22.513], [-0.672, 4.75, 22.491], [-1.396, 8.345, 22.518], [1.511, 5.26, 22.47], [0.786, 8.872, 22.537], [3.69, 5.779, 22.493]]}, "structure_relaxed_in_r2scan": {"lattice_angstrom": [[8.005, 5.66, 0.0], [-8.005, 5.66, 0.0], [-0.724, -2.052, 40.425]], "species": ["Be", "Be", "Be", "Be", "Be", "Be", "Be", "Be", "Be", "Be", "Be", "Be", "Be", "Be", "Be", "Be", "Be", "Be", "Be", "Be", "Be", "Be", "Be", "Be", "Be", "Be", "Be", "Be", "Be", "Be", "Be", "Be", "Be", "Be", "Be", "Be", "Be", "Be", "Be", "Be", "Be", "Be", "Be", "Be", "Be", "Be", "Be", "Be", "Te", "Te", "Te", "Te", "Te", "Te", "Te", "Te", "Be", "Be", "Be", "Be", "Be", "Be", "Be", "Be", "Te", "Te", "Te", "Te", "Te", "Te", "Te", "Te", "Be", "Be", "Be", "Be", "Te", "Te", "Te", "Te", "Be", "Be", "Be", "Be", "Te", "Te", "Te", "Te", "Be", "Be", "Be", "Be", "Te", "Te", "Te", "Te", "Be", "Be", "Be", "Be", "Te", "Te", "Te", "Te", "Be", "Be", "Be", "Be", "Te", "Te", "Te", "Te", "Be", "Be", "Be", "Be", "Te", "Te", "Te", "Te", "Be", "Be", "Be", "Be", "Te", "Te", "Te", "Te", "Be", "Be", "Be", "Be", "Be", "Be", "Be", "Be", "Te", "Te", "Te", "Te", "Te", "Te", "Te", "Te", "Be", "Be", "Be", "Be", "Be", "Be", "Be", "Be", "Be", "Be", "Be", "Be", "Be", "Be", "Be", "Be", "Be", "Be", "Be", "Be", "Be", "Be", "Be", "Be", "Be", "Be", "Be", "Be", "Be", "Be", "Be", "Be", "Be", "Be", "Be", "Be", "Be", "Be", "Be", "Be", "Be", "Be", "Be", "Be", "Be", "Be", "Be", "Be", "Be", "Be", "Be", "Be", "Be", "Be", "Be", "Be", "Be", "Be", "Be", "Be", "Be", "Be", "Be", "Be", "Be", "Be", "Be", "Be", "Be", "Be", "Be", "Be", "Be", "Be", "Be", "Be", "Be", "Be", "Be", "Be", "Be", "Be", "Be", "Be", "Be", "Be", "Be", "Be", "Be", "Be", "Be", "Be", "Be", "Be", "Be", "Be", "Be", "Be", "Be", "Be", "Be", "Be", "Be", "Be", "Be", "Be", "Be", "Be", "Be", "Be", "Be", "Be", "Be", "Be"], "cartesian_positions_angstrom": [[2.602, 5.526, -16.637], [-1.772, 4.494, -16.632], [4.777, 6.027, -16.629], [0.422, 5.017, -16.607], [-3.954, 3.969, -16.599], [-1.033, 0.894, -16.6], [1.882, 9.116, -16.589], [-0.317, 8.609, -16.607], [-4.685, 7.579, -16.556], [-2.52, 8.067, -16.555], [1.132, 1.408, -16.544], [-2.509, 2.409, -15.994], [1.166, 7.077, -15.999], [-1.033, 6.551, -15.99], [3.335, 7.573, -15.971], [1.851, 3.492, -15.916], [-1.786, 10.153, -15.925], [-3.215, 6.016, -15.901], [-0.335, 2.962, -15.894], [4.037, 3.975, -15.898], [0.407, 10.659, -15.891], [-5.391, 5.509, -15.833], [1.522, 5.313, -14.698], [3.695, 5.813, -14.682], [-2.826, 4.202, -14.672], [0.025, 1.15, -14.638], [-1.396, 8.338, -14.625], [5.864, 6.296, -14.632], [0.796, 8.823, -14.627], [2.955, 9.334, -14.623], [-3.597, 7.8, -14.6], [-0.696, 4.803, -14.629], [-5.783, 7.32, -14.431], [2.238, 7.284, -14.059], [-1.457, 2.655, -14.054], [0.068, 6.829, -14.065], [-2.084, 6.336, -14.032], [4.466, 7.814, -13.992], [-0.704, 10.43, -14.028], [0.77, 3.234, -13.975], [2.949, 3.763, -13.995], [5.117, 4.252, -14.003], [-6.57, 5.235, -13.949], [-4.281, 5.738, -13.879], [-1.872, 8.312, -12.38], [2.063, 8.612, -12.285], [2.01, 2.577, -12.134], [-2.276, 2.84, -12.007], [-0.072, 3.881, -11.757], [4.059, 4.002, -11.791], [0.051, 9.916, -11.793], [-4.061, 4.453, -11.758], [2.025, 7.081, -10.133], [-1.921, 7.039, -10.092], [5.908, 7.046, -10.015], [-6.003, 7.054, -9.96], [0.066, 5.666, -9.991], [3.959, 5.661, -9.937], [-0.037, 11.4, -9.894], [-3.982, 5.752, -9.801], [2.002, 8.457, -8.056], [-1.979, 8.47, -8.052], [-2.011, 2.815, -8.016], [1.986, 2.847, -7.997], [-0.004, 4.244, -7.997], [4.0, 4.218, -7.982], [0.001, 9.895, -7.979], [-4.0, 4.222, -7.945], [2.001, 7.075, -6.004], [-2.001, 7.075, -6.004], [-2.001, 1.415, -6.004], [2.001, 1.415, -6.004], [-4.002, 5.66, -6.004], [-8.005, 5.66, -6.004], [0.0, 5.66, -6.004], [4.002, 5.66, -6.004], [-4.002, 4.245, -4.002], [0.0, 9.905, -4.002], [0.0, 4.245, -4.002], [4.002, 4.245, -4.002], [-2.001, 8.49, -4.002], [2.001, 2.83, -4.002], [2.001, 8.49, -4.002], [-2.001, 2.83, -4.002], [-2.001, 7.075, -2.001], [2.001, 1.415, -2.001], [2.001, 7.075, -2.001], [-2.001, 1.415, -2.001], [0.0, 0.0, -2.001], [4.002, 5.66, -2.001], [-4.002, 5.66, -2.001], [0.0, 5.66, -2.001], [0.0, 9.905, 0.0], [4.002, 4.245, 0.0], [-4.002, 4.245, 0.0], [0.0, 4.245, 0.0], [2.001, 2.83, 0.0], [-2.001, 2.83, 0.0], [-2.001, 8.49, 0.0], [2.001, 8.49, 0.0], [2.001, 1.415, 2.001], [-2.001, 1.415, 2.001], [-2.001, 7.075, 2.001], [2.001, 7.075, 2.001], [4.002, 5.66, 2.001], [0.0, 5.66, 2.001], [-8.005, 5.66, 2.001], [-4.002, 5.66, 2.001], [4.002, 4.245, 4.002], [0.0, 4.245, 4.002], [0.0, 9.905, 4.002], [-4.002, 4.245, 4.002], [-2.001, 2.83, 4.002], [2.001, 8.49, 4.002], [2.001, 2.83, 4.002], [-2.001, 8.49, 4.002], [-2.001, 1.415, 6.004], [2.001, 7.075, 6.004], [2.001, 1.415, 6.004], [-2.001, 7.075, 6.004], [0.0, 5.66, 6.004], [-4.002, 5.66, 6.004], [4.002, 5.66, 6.004], [0.0, 0.0, 6.004], [-4.001, 4.223, 7.947], [-0.002, 9.897, 7.981], [3.998, 4.218, 7.983], [-0.004, 4.245, 7.998], [1.984, 2.845, 8.0], [-2.012, 2.817, 8.014], [-1.982, 8.471, 8.053], [1.999, 8.459, 8.055], [-3.985, 5.75, 9.806], [-0.041, 11.401, 9.896], [3.955, 5.666, 9.938], [0.065, 5.665, 9.993], [5.906, 7.05, 10.011], [-6.004, 7.052, 9.964], [-1.924, 7.038, 10.094], [2.022, 7.085, 10.131], [-4.061, 4.45, 11.767], [0.042, 9.918, 11.796], [4.056, 4.009, 11.793], [-0.065, 3.878, 11.756], [-2.271, 2.836, 12.009], [2.017, 2.582, 12.136], [2.057, 8.614, 12.285], [-1.875, 8.314, 12.374], [-4.276, 5.746, 13.884], [-6.564, 5.245, 13.956], [5.121, 4.263, 14.006], [2.953, 3.771, 14.001], [-0.698, 10.44, 14.035], [0.776, 3.245, 13.976], [4.474, 7.817, 13.988], [-2.074, 6.346, 14.032], [-1.452, 2.662, 14.058], [0.074, 6.835, 14.066], [2.244, 7.294, 14.059], [-5.775, 7.327, 14.44], [-3.589, 7.809, 14.601], [-0.688, 4.814, 14.632], [5.864, 6.302, 14.642], [-5.047, 3.683, 14.619], [0.803, 8.834, 14.632], [-1.393, 8.345, 14.624], [0.033, 1.156, 14.65], [-2.818, 4.209, 14.681], [3.699, 5.822, 14.68], [1.529, 5.322, 14.707], [-5.387, 5.514, 15.84], [0.413, 10.666, 15.897], [4.043, 3.983, 15.903], [-0.33, 2.97, 15.901], [-3.21, 6.024, 15.901], [-1.782, 10.158, 15.931], [1.854, 3.498, 15.922], [3.344, 7.584, 15.971], [-1.027, 6.559, 15.996], [1.175, 7.088, 15.997], [-2.502, 2.419, 15.993], [1.135, 1.41, 16.555], [-2.512, 8.073, 16.56], [-4.682, 7.581, 16.559], [-0.308, 8.616, 16.608], [1.886, 9.126, 16.596], [-1.027, 0.901, 16.606], [-3.944, 3.977, 16.601], [0.43, 5.027, 16.612], [4.787, 6.036, 16.639], [-1.768, 4.502, 16.635], [2.602, 5.536, 16.642], [4.426, 7.847, 17.937], [-0.672, 10.408, 17.914], [-1.411, 2.687, 17.93], [2.243, 7.334, 17.95], [-6.494, 5.263, 17.888], [0.771, 3.21, 17.888], [-4.309, 5.783, 17.884], [2.965, 3.72, 17.904], [-2.125, 6.307, 17.935], [5.142, 4.229, 17.909], [0.062, 6.822, 17.94], [5.873, 6.29, 18.574], [0.78, 8.876, 18.58], [0.054, 1.146, 18.576], [3.702, 5.78, 18.582], [-5.036, 3.736, 18.578], [-5.77, 7.322, 18.528], [-2.854, 4.244, 18.583], [-3.595, 7.83, 18.564], [-0.673, 4.759, 18.568], [-1.4, 8.359, 18.55], [1.511, 5.263, 18.588], [-2.49, 2.437, 19.882], [0.414, 10.662, 19.89], [-0.312, 2.951, 19.874], [3.327, 7.589, 19.888], [-5.402, 5.526, 19.873], [1.869, 3.456, 19.872], [-3.221, 6.042, 19.89], [4.055, 3.969, 19.869], [-1.036, 6.563, 19.882], [-1.764, 10.148, 19.89], [1.153, 7.08, 19.898], [-1.039, 0.891, 20.549], [1.877, 9.134, 20.563], [1.138, 1.398, 20.544], [4.786, 6.032, 20.548], [-3.945, 3.99, 20.55], [-4.678, 7.577, 20.544], [-1.767, 4.5, 20.547], [-2.497, 8.092, 20.536], [0.425, 5.013, 20.536], [-0.307, 8.612, 20.562], [2.598, 5.519, 20.538], [-1.405, 2.698, 21.853], [-6.5, 5.269, 21.899], [0.782, 3.202, 21.835], [4.422, 7.842, 21.851], [-4.324, 5.777, 21.858], [2.971, 3.717, 21.84], [-2.125, 6.305, 21.872], [5.149, 4.228, 21.862], [0.05, 6.815, 21.862], [-0.675, 10.412, 21.868], [2.24, 7.338, 21.854], [0.042, 1.152, 22.539], [-5.034, 3.728, 22.546], [-5.768, 7.322, 22.521], [5.866, 6.284, 22.498], [-2.853, 4.248, 22.495], [-3.59, 7.832, 22.521], [-0.67, 4.76, 22.486], [-1.4, 8.351, 22.517], [1.511, 5.268, 22.476], [0.785, 8.87, 22.552], [3.695, 5.782, 22.489]]}}, {"contact_face": "(0001)", "contact_strains_percent": [1.0, -3.8], "area_angstrom2": 90.6, "formula": "Be241Te52", "electron_barrier_eV": 0.95, "hole_barrier_eV": 1.46, "interface_energy_J_per_m2": 2.01, "k_mesh": [4, 4, 1], "largest_force_eV_per_angstrom": 0.033, "relaxation_settled": true, "thickest_mixed_layer_angstrom": 0.0, "contact_atoms": 189, "contact_atoms_over_3.6_angstrom_from_the_semiconductors": 147, "structure_from_the_learned_potential": {"lattice_angstrom": [[8.005, 5.66, 0.0], [-8.005, 5.66, 0.0], [-1.165, 3.737, 42.691]], "species": ["Be", "Be", "Be", "Be", "Be", "Be", "Be", "Be", "Be", "Be", "Be", "Be", "Be", "Be", "Be", "Be", "Be", "Be", "Be", "Be", "Be", "Be", "Be", "Be", "Be", "Be", "Be", "Be", "Be", "Be", "Be", "Be", "Be", "Be", "Be", "Be", "Be", "Be", "Be", "Be", "Be", "Be", "Be", "Be", "Be", "Be", "Te", "Te", "Te", "Te", "Te", "Te", "Te", "Te", "Be", "Be", "Be", "Be", "Be", "Be", "Be", "Be", "Te", "Te", "Te", "Te", "Te", "Te", "Te", "Te", "Be", "Be", "Be", "Be", "Te", "Te", "Te", "Te", "Be", "Be", "Be", "Be", "Te", "Te", "Te", "Te", "Be", "Be", "Be", "Be", "Te", "Te", "Te", "Te", "Be", "Be", "Be", "Be", "Te", "Te", "Te", "Te", "Be", "Be", "Be", "Be", "Te", "Te", "Te", "Te", "Be", "Be", "Be", "Be", "Te", "Te", "Te", "Te", "Be", "Be", "Be", "Be", "Te", "Te", "Te", "Te", "Be", "Be", "Be", "Be", "Be", "Be", "Be", "Be", "Te", "Te", "Te", "Te", "Te", "Te", "Te", "Te", "Be", "Be", "Be", "Be", "Be", "Be", "Be", "Be", "Be", "Be", "Be", "Be", "Be", "Be", "Be", "Be", "Be", "Be", "Be", "Be", "Be", "Be", "Be", "Be", "Be", "Be", "Be", "Be", "Be", "Be", "Be", "Be", "Be", "Be", "Be", "Be", "Be", "Be", "Be", "Be", "Be", "Be", "Be", "Be", "Be", "Be", "Be", "Be", "Be", "Be", "Be", "Be", "Be", "Be", "Be", "Be", "Be", "Be", "Be", "Be", "Be", "Be", "Be", "Be", "Be", "Be", "Be", "Be", "Be", "Be", "Be", "Be", "Be", "Be", "Be", "Be", "Be", "Be", "Be", "Be", "Be", "Be", "Be", "Be", "Be", "Be", "Be", "Be", "Be", "Be", "Be", "Be", "Be", "Be", "Be", "Be", "Be", "Be", "Be", "Be", "Be", "Be", "Be", "Be", "Be", "Be", "Be", "Be", "Be", "Be", "Be", "Be", "Be", "Be", "Be", "Be", "Be", "Be", "Be", "Be", "Be", "Be", "Be", "Be", "Be", "Be", "Be", "Be", "Be", "Be", "Be", "Be", "Be", "Be", "Be", "Be", "Be", "Be", "Be", "Be", "Be", "Be", "Be", "Be", "Be", "Be", "Be", "Be", "Be", "Be", "Be"], "cartesian_positions_angstrom": [[-1.981, 2.624, -16.039], [1.467, 8.295, -16.034], [2.579, 2.635, -16.032], [-6.554, 6.435, -16.0], [2.595, 6.434, -16.0], [-1.978, 6.441, -15.995], [-3.127, 8.301, -15.99], [-0.831, 8.3, -15.986], [0.295, 2.639, -15.982], [3.749, 8.299, -15.981], [-0.841, 0.764, -15.968], [1.45, 4.531, -15.969], [4.885, 6.423, -15.968], [-5.409, 4.531, -15.969], [-3.116, 4.536, -15.957], [-0.843, 4.535, -15.954], [6.025, 4.526, -15.936], [0.316, 6.435, -15.941], [-4.275, 6.436, -15.94], [0.315, 10.196, -15.928], [3.73, 4.536, -15.926], [-1.979, 8.855, -14.261], [1.442, 3.212, -14.249], [-1.98, 5.164, -14.244], [2.604, 8.873, -14.244], [-6.528, 5.154, -14.21], [2.568, 5.152, -14.205], [-3.082, 3.206, -14.19], [3.677, 3.179, -14.184], [-0.881, 3.204, -14.186], [0.372, 8.841, -14.182], [3.73, 7.011, -14.181], [0.319, 1.351, -14.176], [-0.873, 7.032, -14.124], [6.024, 7.015, -14.124], [-3.082, 7.032, -14.121], [-5.458, 7.029, -14.118], [1.499, 7.028, -14.117], [-4.263, 5.142, -14.056], [0.306, 5.141, -14.054], [4.872, 5.122, -14.048], [-0.826, 10.78, -14.048], [-1.992, 2.77, -12.142], [2.152, 2.779, -12.13], [1.862, 8.438, -12.13], [-1.997, 8.33, -12.043], [-4.064, 4.127, -11.814], [0.08, 4.131, -11.811], [-0.098, 9.892, -11.782], [4.114, 4.239, -11.782], [-5.959, 7.068, -10.066], [1.964, 7.069, -10.063], [6.01, 7.103, -10.045], [-1.999, 6.996, -10.016], [0.01, 5.666, -9.908], [-4.007, 5.663, -9.91], [0.009, 11.421, -9.9], [4.003, 5.765, -9.899], [-2.0, 8.476, -8.021], [1.987, 8.474, -8.021], [2.019, 2.813, -8.023], [-1.999, 2.827, -8.007], [-0.002, 9.902, -7.999], [4.01, 4.243, -8.0], [0.013, 4.216, -7.977], [-4.009, 4.216, -7.977], [2.001, 7.075, -6.004], [-2.001, 7.075, -6.004], [-2.001, 1.415, -6.004], [2.001, 1.415, -6.004], [-4.002, 5.66, -6.004], [-8.005, 5.66, -6.004], [0.0, 5.66, -6.004], [4.002, 5.66, -6.004], [-4.002, 4.245, -4.002], [0.0, 9.905, -4.002], [0.0, 4.245, -4.002], [4.002, 4.245, -4.002], [-2.001, 8.49, -4.002], [2.001, 2.83, -4.002], [2.001, 8.49, -4.002], [-2.001, 2.83, -4.002], [-2.001, 7.075, -2.001], [2.001, 1.415, -2.001], [2.001, 7.075, -2.001], [-2.001, 1.415, -2.001], [0.0, 0.0, -2.001], [4.002, 5.66, -2.001], [-4.002, 5.66, -2.001], [0.0, 5.66, -2.001], [0.0, 9.905, 0.0], [4.002, 4.245, 0.0], [-4.002, 4.245, 0.0], [0.0, 4.245, 0.0], [2.001, 2.83, 0.0], [-2.001, 2.83, 0.0], [-2.001, 8.49, 0.0], [2.001, 8.49, 0.0], [2.001, 1.415, 2.001], [-2.001, 1.415, 2.001], [-2.001, 7.075, 2.001], [2.001, 7.075, 2.001], [4.002, 5.66, 2.001], [0.0, 5.66, 2.001], [-8.005, 5.66, 2.001], [-4.002, 5.66, 2.001], [4.002, 4.245, 4.002], [0.0, 4.245, 4.002], [0.0, 9.905, 4.002], [-4.002, 4.245, 4.002], [-2.001, 2.83, 4.002], [2.001, 8.49, 4.002], [2.001, 2.83, 4.002], [-2.001, 8.49, 4.002], [-2.001, 1.415, 6.004], [2.001, 7.075, 6.004], [2.001, 1.415, 6.004], [-2.001, 7.075, 6.004], [0.0, 5.66, 6.004], [-4.002, 5.66, 6.004], [4.002, 5.66, 6.004], [0.0, 0.0, 6.004], [3.992, 4.213, 7.977], [0.007, 9.873, 7.977], [-0.006, 4.238, 7.998], [-4.0, 4.239, 7.999], [-2.004, 8.482, 8.006], [2.014, 8.47, 8.022], [1.983, 2.81, 8.021], [-2.004, 2.811, 8.022], [0.002, 5.755, 9.9], [-4.013, 5.758, 9.899], [3.993, 5.655, 9.91], [0.0, 11.317, 9.909], [5.999, 6.992, 10.019], [-2.004, 7.095, 10.043], [-6.051, 7.062, 10.061], [2.041, 7.061, 10.062], [-0.108, 4.231, 11.788], [-3.907, 4.234, 11.788], [0.065, 9.779, 11.818], [3.924, 4.118, 11.819], [-2.008, 2.665, 12.047], [1.85, 2.762, 12.13], [2.143, 8.425, 12.13], [-2.005, 8.414, 12.142], [-0.852, 5.101, 14.051], [-3.148, 5.102, 14.052], [0.288, 10.784, 14.056], [3.721, 5.125, 14.057], [1.48, 1.347, 14.115], [2.526, 7.008, 14.117], [4.903, 7.011, 14.12], [-2.0, 6.996, 14.124], [-0.896, 1.352, 14.122], [0.297, 6.991, 14.175], [-4.296, 6.992, 14.176], [0.35, 3.154, 14.183], [-0.9, 8.843, 14.185], [3.658, 8.813, 14.186], [-3.1, 8.843, 14.188], [-5.456, 5.131, 14.198], [1.456, 5.131, 14.205], [2.581, 3.19, 14.248], [1.425, 8.848, 14.25], [6.005, 5.145, 14.247], [-2.001, 3.173, 14.268], [-4.295, 4.51, 15.928], [0.295, 4.51, 15.928], [0.295, 0.751, 15.94], [-2.001, 4.502, 15.94], [3.709, 6.412, 15.941], [-0.862, 10.171, 15.956], [4.868, 4.511, 15.957], [1.43, 10.167, 15.97], [-0.862, 6.4, 15.968], [2.576, 4.508, 15.97], [-3.14, 6.4, 15.968], [0.276, 8.274, 15.984], [-4.275, 8.274, 15.984], [-0.851, 2.615, 15.992], [-3.148, 2.614, 15.994], [6.005, 6.416, 15.998], [-5.429, 6.41, 15.999], [1.429, 6.41, 16.0], [2.558, 8.27, 16.037], [1.447, 2.61, 16.037], [-2.0, 8.26, 16.042], [4.861, 6.975, 17.778], [-4.288, 3.2, 17.77], [1.425, 8.862, 17.787], [0.287, 10.753, 17.755], [-0.854, 1.315, 17.776], [-1.999, 3.197, 17.784], [-3.143, 5.083, 17.749], [-5.429, 5.084, 17.769], [1.437, 1.313, 17.792], [0.29, 3.2, 17.769], [-0.856, 5.083, 17.749], [-4.282, 6.972, 17.775], [2.582, 3.202, 17.788], [1.432, 5.085, 17.769], [0.284, 6.971, 17.776], [-1.999, 6.972, 17.797], [-3.142, 8.864, 17.777], [3.72, 5.094, 17.756], [2.57, 6.974, 17.792], [-0.857, 8.864, 17.777], [6.006, 5.09, 17.776], [-3.144, 2.619, 19.565], [-4.287, 4.505, 19.554], [1.429, 10.168, 19.558], [0.288, 0.733, 19.556], [-0.856, 2.619, 19.563], [-2.0, 4.507, 19.551], [-3.144, 6.389, 19.56], [-5.429, 6.392, 19.568], [1.433, 2.62, 19.571], [0.287, 4.506, 19.552], [-0.856, 6.389, 19.562], [-4.285, 8.278, 19.56], [2.577, 4.508, 19.56], [1.429, 6.392, 19.568], [0.285, 8.278, 19.561], [-2.0, 8.279, 19.573], [4.861, 4.508, 19.558], [3.718, 6.393, 19.558], [2.573, 8.28, 19.572], [-0.856, 10.167, 19.56], [6.005, 6.394, 19.568], [4.862, 6.97, 21.348], [-4.286, 3.196, 21.351], [1.43, 8.856, 21.349], [0.288, 10.745, 21.339], [-0.855, 1.311, 21.347], [-1.999, 3.196, 21.35], [-3.142, 5.082, 21.336], [-5.429, 5.083, 21.344], [1.433, 1.31, 21.348], [0.288, 3.196, 21.346], [-0.856, 5.083, 21.34], [-4.285, 6.971, 21.345], [2.576, 3.198, 21.351], [1.431, 5.083, 21.341], [0.286, 6.971, 21.345], [-1.999, 6.971, 21.349], [-3.143, 8.858, 21.347], [3.718, 5.085, 21.343], [2.574, 6.97, 21.35], [-0.856, 8.859, 21.35], [6.006, 5.084, 21.346], [-3.144, 2.616, 23.143], [-4.288, 4.498, 23.129], [1.432, 10.162, 23.123], [0.288, 0.729, 23.122], [-0.857, 2.614, 23.139], [-2.0, 4.498, 23.128], [-3.144, 6.387, 23.12], [-5.429, 6.386, 23.134], [1.433, 2.617, 23.134], [0.285, 4.501, 23.122], [-0.859, 6.386, 23.133], [-4.288, 8.276, 23.134], [2.574, 4.502, 23.135], [1.429, 6.39, 23.124], [0.284, 8.277, 23.134], [-2.0, 8.276, 23.136], [4.861, 4.503, 23.125], [3.717, 6.388, 23.131], [2.574, 8.275, 23.141], [-0.857, 10.162, 23.135], [6.005, 6.389, 23.133], [4.862, 6.962, 24.91], [-4.286, 3.187, 24.943], [1.43, 8.849, 24.921], [0.292, 10.739, 24.898], [-0.854, 1.305, 24.924], [-2.0, 3.188, 24.942], [-3.144, 5.076, 24.893], [-5.426, 5.076, 24.915], [1.438, 1.307, 24.905], [0.288, 3.19, 24.921], [-0.86, 5.076, 24.914], [-4.285, 6.969, 24.915], [2.576, 3.198, 24.936], [1.426, 5.078, 24.9], [0.281, 6.967, 24.905], [-2.001, 6.968, 24.915], [-3.143, 8.856, 24.916], [3.718, 5.08, 24.914], [2.573, 6.964, 24.924], [-0.858, 8.857, 24.937], [6.006, 5.081, 24.916]]}, "structure_relaxed_in_r2scan": {"lattice_angstrom": [[8.005, 5.66, 0.0], [-8.005, 5.66, 0.0], [-1.181, 3.687, 42.569]], "species": ["Be", "Be", "Be", "Be", "Be", "Be", "Be", "Be", "Be", "Be", "Be", "Be", "Be", "Be", "Be", "Be", "Be", "Be", "Be", "Be", "Be", "Be", "Be", "Be", "Be", "Be", "Be", "Be", "Be", "Be", "Be", "Be", "Be", "Be", "Be", "Be", "Be", "Be", "Be", "Be", "Be", "Be", "Be", "Be", "Be", "Be", "Te", "Te", "Te", "Te", "Te", "Te", "Te", "Te", "Be", "Be", "Be", "Be", "Be", "Be", "Be", "Be", "Te", "Te", "Te", "Te", "Te", "Te", "Te", "Te", "Be", "Be", "Be", "Be", "Te", "Te", "Te", "Te", "Be", "Be", "Be", "Be", "Te", "Te", "Te", "Te", "Be", "Be", "Be", "Be", "Te", "Te", "Te", "Te", "Be", "Be", "Be", "Be", "Te", "Te", "Te", "Te", "Be", "Be", "Be", "Be", "Te", "Te", "Te", "Te", "Be", "Be", "Be", "Be", "Te", "Te", "Te", "Te", "Be", "Be", "Be", "Be", "Te", "Te", "Te", "Te", "Be", "Be", "Be", "Be", "Be", "Be", "Be", "Be", "Te", "Te", "Te", "Te", "Te", "Te", "Te", "Te", "Be", "Be", "Be", "Be", "Be", "Be", "Be", "Be", "Be", "Be", "Be", "Be", "Be", "Be", "Be", "Be", "Be", "Be", "Be", "Be", "Be", "Be", "Be", "Be", "Be", "Be", "Be", "Be", "Be", "Be", "Be", "Be", "Be", "Be", "Be", "Be", "Be", "Be", "Be", "Be", "Be", "Be", "Be", "Be", "Be", "Be", "Be", "Be", "Be", "Be", "Be", "Be", "Be", "Be", "Be", "Be", "Be", "Be", "Be", "Be", "Be", "Be", "Be", "Be", "Be", "Be", "Be", "Be", "Be", "Be", "Be", "Be", "Be", "Be", "Be", "Be", "Be", "Be", "Be", "Be", "Be", "Be", "Be", "Be", "Be", "Be", "Be", "Be", "Be", "Be", "Be", "Be", "Be", "Be", "Be", "Be", "Be", "Be", "Be", "Be", "Be", "Be", "Be", "Be", "Be", "Be", "Be", "Be", "Be", "Be", "Be", "Be", "Be", "Be", "Be", "Be", "Be", "Be", "Be", "Be", "Be", "Be", "Be", "Be", "Be", "Be", "Be", "Be", "Be", "Be", "Be", "Be", "Be", "Be", "Be", "Be", "Be", "Be", "Be", "Be", "Be", "Be", "Be", "Be", "Be", "Be", "Be", "Be", "Be", "Be", "Be"], "cartesian_positions_angstrom": [[-1.971, 2.691, -15.971], [1.482, 8.357, -15.978], [2.589, 2.702, -15.976], [-6.546, 6.502, -15.94], [2.611, 6.496, -15.942], [-1.967, 6.513, -15.929], [-3.124, 8.359, -15.948], [-0.805, 8.36, -15.933], [0.302, 2.692, -15.913], [3.764, 8.353, -15.91], [-0.831, 0.831, -15.926], [1.459, 4.587, -15.893], [4.9, 6.491, -15.927], [-5.395, 4.591, -15.891], [-3.107, 4.606, -15.896], [-0.829, 4.606, -15.891], [6.034, 4.572, -15.876], [0.333, 6.506, -15.909], [-4.264, 6.512, -15.904], [0.332, 10.256, -15.878], [3.741, 4.596, -15.871], [-1.97, 8.893, -14.241], [1.439, 3.256, -14.188], [-1.97, 5.242, -14.205], [2.623, 8.918, -14.173], [-6.523, 5.227, -14.165], [2.584, 5.216, -14.146], [-3.074, 3.259, -14.137], [3.697, 3.211, -14.161], [-0.872, 3.257, -14.134], [0.39, 8.88, -14.156], [3.759, 7.047, -14.161], [0.308, 1.391, -14.152], [-0.849, 7.075, -14.073], [6.033, 7.063, -14.091], [-3.075, 7.082, -14.061], [-5.454, 7.077, -14.069], [1.511, 7.073, -14.073], [-4.253, 5.232, -14.034], [0.318, 5.226, -14.029], [4.902, 5.188, -14.027], [-0.835, 10.848, -14.026], [-1.991, 2.659, -12.207], [2.199, 2.694, -12.167], [1.786, 8.348, -12.179], [-2.045, 8.292, -12.102], [-4.113, 4.022, -11.859], [0.111, 4.034, -11.843], [-0.141, 9.844, -11.783], [4.093, 4.225, -11.772], [-5.96, 7.026, -10.054], [1.939, 7.04, -10.048], [6.0, 7.08, -10.031], [-2.017, 6.957, -10.046], [-0.003, 5.631, -9.95], [-4.018, 5.619, -9.951], [0.001, 11.394, -9.918], [3.983, 5.753, -9.903], [-2.008, 8.453, -8.05], [1.975, 8.465, -8.036], [2.017, 2.801, -8.04], [-2.003, 2.821, -8.021], [-0.012, 9.892, -7.998], [4.004, 4.232, -7.997], [0.008, 4.209, -7.986], [-4.017, 4.205, -7.986], [2.001, 7.075, -6.004], [-2.001, 7.075, -6.004], [-2.001, 1.415, -6.004], [2.001, 1.415, -6.004], [-4.002, 5.66, -6.004], [-8.005, 5.66, -6.004], [0.0, 5.66, -6.004], [4.002, 5.66, -6.004], [-4.002, 4.245, -4.002], [0.0, 9.905, -4.002], [0.0, 4.245, -4.002], [4.002, 4.245, -4.002], [-2.001, 8.49, -4.002], [2.001, 2.83, -4.002], [2.001, 8.49, -4.002], [-2.001, 2.83, -4.002], [-2.001, 7.075, -2.001], [2.001, 1.415, -2.001], [2.001, 7.075, -2.001], [-2.001, 1.415, -2.001], [0.0, 0.0, -2.001], [4.002, 5.66, -2.001], [-4.002, 5.66, -2.001], [0.0, 5.66, -2.001], [0.0, 9.905, 0.0], [4.002, 4.245, 0.0], [-4.002, 4.245, 0.0], [0.0, 4.245, 0.0], [2.001, 2.83, 0.0], [-2.001, 2.83, 0.0], [-2.001, 8.49, 0.0], [2.001, 8.49, 0.0], [2.001, 1.415, 2.001], [-2.001, 1.415, 2.001], [-2.001, 7.075, 2.001], [2.001, 7.075, 2.001], [4.002, 5.66, 2.001], [0.0, 5.66, 2.001], [-8.005, 5.66, 2.001], [-4.002, 5.66, 2.001], [4.002, 4.245, 4.002], [0.0, 4.245, 4.002], [0.0, 9.905, 4.002], [-4.002, 4.245, 4.002], [-2.001, 2.83, 4.002], [2.001, 8.49, 4.002], [2.001, 2.83, 4.002], [-2.001, 8.49, 4.002], [-2.001, 1.415, 6.004], [2.001, 7.075, 6.004], [2.001, 1.415, 6.004], [-2.001, 7.075, 6.004], [0.0, 5.66, 6.004], [-4.002, 5.66, 6.004], [4.002, 5.66, 6.004], [0.0, 0.0, 6.004], [3.997, 4.207, 7.995], [0.016, 9.865, 7.994], [-0.002, 4.229, 7.999], [-3.99, 4.229, 8.001], [-1.997, 8.477, 8.031], [2.027, 8.46, 8.045], [1.986, 2.799, 8.048], [-1.996, 2.79, 8.057], [0.018, 5.733, 9.918], [-4.002, 5.728, 9.926], [4.01, 5.621, 9.968], [0.018, 11.277, 9.967], [6.019, 6.959, 10.064], [-1.994, 7.072, 10.047], [-6.043, 7.027, 10.069], [2.062, 7.028, 10.064], [-0.085, 4.208, 11.8], [-3.877, 4.19, 11.803], [0.116, 9.678, 11.879], [3.912, 4.023, 11.878], [-1.976, 2.637, 12.132], [1.814, 2.686, 12.203], [2.216, 8.339, 12.2], [-1.989, 8.307, 12.238], [-0.874, 5.13, 14.069], [-3.134, 5.131, 14.06], [0.288, 10.833, 14.071], [3.715, 5.172, 14.071], [1.485, 1.362, 14.105], [2.523, 7.023, 14.106], [4.889, 7.024, 14.109], [-2.0, 7.009, 14.125], [-0.888, 1.368, 14.105], [0.271, 6.996, 14.203], [-4.279, 6.996, 14.194], [0.346, 3.158, 14.211], [-0.895, 8.858, 14.188], [3.659, 8.821, 14.206], [-3.104, 8.858, 14.186], [-5.453, 5.164, 14.204], [1.45, 5.156, 14.187], [2.592, 3.2, 14.235], [1.411, 8.86, 14.227], [6.007, 5.18, 14.25], [-2.002, 3.18, 14.289], [-4.299, 4.535, 15.921], [0.294, 4.537, 15.918], [0.298, 0.789, 15.944], [-2.003, 4.511, 15.926], [3.702, 6.449, 15.948], [-0.863, 10.2, 15.941], [4.866, 4.544, 15.94], [1.429, 10.188, 15.942], [-0.866, 6.433, 15.973], [2.572, 4.522, 15.943], [-3.139, 6.431, 15.968], [0.272, 8.289, 15.966], [-4.273, 8.289, 15.965], [-0.843, 2.638, 15.991], [-3.158, 2.637, 15.989], [6.006, 6.45, 15.974], [-5.425, 6.438, 15.988], [1.424, 6.437, 15.981], [2.556, 8.296, 16.024], [1.446, 2.639, 16.026], [-2.001, 8.292, 16.02], [4.861, 6.994, 17.754], [-4.289, 3.218, 17.752], [1.417, 8.883, 17.757], [0.287, 10.778, 17.718], [-0.859, 1.337, 17.755], [-2.002, 3.216, 17.763], [-3.139, 5.107, 17.713], [-5.438, 5.11, 17.741], [1.436, 1.339, 17.763], [0.288, 3.219, 17.753], [-0.868, 5.108, 17.72], [-4.284, 6.995, 17.77], [2.585, 3.22, 17.76], [1.436, 5.107, 17.733], [0.281, 6.992, 17.77], [-2.002, 7.0, 17.767], [-3.147, 8.883, 17.752], [3.714, 5.118, 17.721], [2.565, 6.999, 17.763], [-0.856, 8.88, 17.753], [6.005, 5.113, 17.749], [-3.145, 2.631, 19.54], [-4.291, 4.524, 19.52], [1.43, 10.182, 19.522], [0.288, 0.752, 19.525], [-0.858, 2.633, 19.538], [-2.002, 4.516, 19.521], [-3.144, 6.409, 19.532], [-5.432, 6.412, 19.543], [1.432, 2.636, 19.547], [0.286, 4.525, 19.517], [-0.861, 6.411, 19.538], [-4.287, 8.291, 19.533], [2.573, 4.52, 19.528], [1.428, 6.411, 19.536], [0.284, 8.29, 19.534], [-2.002, 8.295, 19.545], [4.861, 4.525, 19.522], [3.714, 6.412, 19.528], [2.569, 8.294, 19.545], [-0.86, 10.183, 19.528], [6.003, 6.412, 19.538], [4.86, 6.989, 21.313], [-4.287, 3.215, 21.318], [1.425, 8.876, 21.315], [0.287, 10.766, 21.298], [-0.86, 1.331, 21.316], [-2.004, 3.215, 21.321], [-3.145, 5.104, 21.296], [-5.433, 5.104, 21.305], [1.433, 1.332, 21.319], [0.286, 3.217, 21.314], [-0.861, 5.104, 21.301], [-4.29, 6.991, 21.319], [2.573, 3.218, 21.32], [1.428, 5.104, 21.301], [0.281, 6.99, 21.317], [-2.002, 6.992, 21.321], [-3.147, 8.878, 21.311], [3.717, 5.106, 21.302], [2.571, 6.991, 21.32], [-0.857, 8.876, 21.319], [6.002, 5.103, 21.308], [-3.145, 2.622, 23.104], [-4.288, 4.516, 23.084], [1.428, 10.177, 23.08], [0.287, 0.74, 23.078], [-0.858, 2.628, 23.102], [-2.005, 4.514, 23.084], [-3.148, 6.4, 23.081], [-5.43, 6.4, 23.098], [1.428, 2.628, 23.104], [0.284, 4.519, 23.079], [-0.863, 6.399, 23.095], [-4.289, 8.289, 23.096], [2.571, 4.518, 23.091], [1.424, 6.403, 23.083], [0.284, 8.286, 23.098], [-2.004, 8.29, 23.102], [4.859, 4.519, 23.082], [3.714, 6.399, 23.084], [2.569, 8.288, 23.107], [-0.857, 10.178, 23.09], [6.004, 6.4, 23.093], [4.857, 6.974, 24.862], [-4.284, 3.204, 24.9], [1.42, 8.866, 24.882], [0.291, 10.756, 24.855], [-0.856, 1.318, 24.874], [-2.011, 3.203, 24.9], [-3.149, 5.098, 24.851], [-5.431, 5.093, 24.853], [1.439, 1.321, 24.87], [0.288, 3.21, 24.881], [-0.863, 5.094, 24.853], [-4.293, 6.982, 24.873], [2.57, 3.217, 24.896], [1.419, 5.097, 24.856], [0.269, 6.98, 24.864], [-2.003, 6.981, 24.877], [-3.148, 8.876, 24.871], [3.718, 5.095, 24.864], [2.57, 6.977, 24.875], [-0.86, 8.875, 24.897], [6.001, 5.093, 24.864]]}}], "run_times": ["structure search with the learned potential PET-MAD, 5 runs (132 to 293 atoms): 708 to 2,133 s each on 16 vCPUs (AMD EPYC).", "r²SCAN relaxation in our DFT code, 4 runs (132 to 293 atoms): 59 to 241 s each on 16 vCPUs (AMD EPYC).", "r²SCAN single point in our DFT code (264 atoms): 753 s on 16 vCPUs (AMD EPYC).", "r²SCAN single point in our DFT code (132 atoms): 50 s on 16 vCPUs (AMD EPYC).", "r²SCAN single point in our DFT code, 2 runs (258 to 293 atoms): 134 to 166 s each on 60 vCPUs (AMD EPYC)."]}